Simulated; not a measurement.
{"material": "Ni₂Si on BAs(110)", "family": "semiconductors under one contact", "design": {"semiconductor": "BAs", "face": "(110)", "contact": "Ni2Si"}, "name": "Ni₂Si on BAs(110)", "semiconductor": "BAs", "semiconductor_face": "(110)", "contact": "Ni2Si", "contact_structure": "Co₂Si type", "contact_space_group": "Pnma", "spin": "none, so any magnetic order is left out", "terminating_element": null, "segregated_element": null, "method": "Periodic cells of alternating semiconductor and contact, each with two interfaces and its own orientation of the contact, which takes the strain. The learned potential PET-MAD chose each cell's endings and arrangement. Our DFT code then relaxed all but the semiconductor's middle in r²SCAN (PAW, 480 eV). A barrier joins r²SCAN's Fermi level to the bulk's HSE06 band edges through the electrostatic potential in that middle, with spin–orbit coupling in the valence edge. It and the interface energy are means of the cell's two interfaces. The interface energy is against the bulk semiconductor and the strained contact, whose strain energy is the learned potential's, at the chemical potentials given, which are in the middle of any range that is left free, and against the pure element for any added atoms. That with no reservoir has each cell at the potentials that favour it least, of those that the two crystals allow. A relaxation has settled once its forces are under 0.12 eV/Å and the next step promises under 0.03 eV, or once they are under 0.35 eV/Å and two steps have gained under 0.03 eV.", "check_against_measurements": {"summary": "The calculated electron barriers were compared with 84 published values, for cleanly laid metals and a few silicides on 16 semiconductors, and their difference between two semiconductors under one contact was 0.42 eV off (root mean square), or 0.38 eV without two partly finished cases. Diamond, SiC, GaN and ZnO were then set aside, as their barriers had been 0.6 to 1.2 eV off in separate checks of changing the contact, and on the other eleven it was 0.30 eV off, against 0.58 eV for predicting none, with barriers that were 0.16 eV too low on average, and nearly 0.4 eV on ZnS, ZnTe and CdTe. The difference between two contacts on one III–V crystal was worse than predicting none, and so was that between two nitrides or other such compounds on Si or Ge. On Ge, counting a later comparison, six of the seven contacts that were calculated under 0.35 eV measure 0.49 to 0.60. The ordered alloys, InAs, GaSb, AlSb, AlP, BP, BAs, BeTe, CdSe, the polar faces of CdS, compound contacts on any of these but Si and Ge, hole barriers, interface energies and the effect of changing the face are unchecked.", "properties": {"electron barrier": {"bar": "missed, with an error in a change of 0.42 eV, against a bar of 0.40 and 1.50 for predicting no change, once two partly finished cases are counted", "least_change_taken_as_resolved": "0.45 eV"}}, "failed": {"a barrier's change between two contacts on one III–V crystal": "an error in a change of 0.22 eV, against a bar of 0.40 and 0.17 for predicting no change", "a barrier's change between two nitrides or other such compounds on Si or Ge": "an error in a change of 0.36 eV, against a bar of 0.40 and 0.26 for predicting no change"}}, "notes": ["with one cell, the barrier is that of the arrangement found, and another search could give a different one", "arsenic's chemical potential is against its layers as r²SCAN relaxed them, which lie much further apart than in grey arsenic", "every interface is clean and at 0 K; the search lets the outer 3 to 4 Å of each crystal mix, which for a reactive metal can take up most or all of the contact, as that may be only 11 Å thick", "the search is short and can miss the lowest arrangement, and the barriers have no image lowering or band bending", "the k-mesh is shifted to leave out the zone's centre, so states at a band's very edge aren't sampled; a negative barrier means that the Fermi level lies in the band, and its size is rough", "VASP supplied the band edges' small steps from the k-mesh to the true extrema, and the spin–orbit shift"], "electron_barrier_eV": 1.35, "hole_barrier_eV": 0.41, "hse06_band_gap_eV": 1.76, "interface_energy_J_per_m2": 1.89, "interface_energy_with_no_reservoir_J_per_m2": 1.89, "values_are": "means over the cells", "cells_without_a_result": 0, "barrier_standard_error_eV": 0.14, "barrier_standard_error_is": "from the 0.14 eV by which such a contact's cells usually scatter", "chemical_potentials_against_the_elements_eV": {"B": -0.1, "As": -0.1, "Ni": -0.4, "Si": -0.79}, "cells": [{"contact_face": "(010)", "contact_strains_percent": [-3.0, -3.4], "area_angstrom2": 64.8, "formula": "As44B44Ni56Si28", "electron_barrier_eV": 1.35, "hole_barrier_eV": 0.41, "interface_energy_J_per_m2": 1.89, "k_mesh": [4, 4, 1], "largest_force_eV_per_angstrom": 0.048, "relaxation_settled": true, "thickest_mixed_layer_angstrom": 0.0, "contact_atoms": 84, "contact_atoms_over_3.6_angstrom_from_the_semiconductors": 60, "structure_from_the_learned_potential": {"lattice_angstrom": [[6.769, 4.786, 0.0], [-6.769, 4.786, 0.0], [0.006, -0.002, 32.305]], "species": ["Ni", "Ni", "Ni", "Ni", "Ni", "Ni", "Ni", "Ni", "Si", "Si", "Si", "Si", "Ni", "Ni", "Ni", "Ni", "Si", "Si", "Ni", "Ni", "Si", "Si", "Ni", "Ni", "B", "B", "B", "B", "As", "As", "As", "As", "As", "As", "As", "As", "B", "B", "B", "B", "B", "As", "B", "As", "B", "As", "B", "As", "B", "As", "B", "As", "B", "As", "B", "As", "B", "As", "B", "As", "B", "As", "B", "As", "B", "As", "B", "As", "B", "As", "B", "As", "B", "As", "B", "As", "B", "As", "B", "As", "B", "As", "B", "As", "B", "As", "B", "As", "B", "As", "B", "As", "B", "As", "B", "As", "B", "B", "B", "B", "As", "As", "As", "As", "As", "As", "As", "As", "B", "B", "B", "B", "Si", "Si", "Ni", "Ni", "Ni", "Ni", "Si", "Si", "Ni", "Ni", "Ni", "Ni", "Si", "Si", "Ni", "Ni", "Si", "Si", "Ni", "Ni", "Ni", "Ni", "Ni", "Ni", "Si", "Si", "Ni", "Ni", "Si", "Si", "Ni", "Ni", "Ni", "Ni", "Ni", "Ni", "Ni", "Ni", "Ni", "Ni", "Si", "Si", "Si", "Si", "Ni", "Ni", "Ni", "Ni", "Si", "Si", "Ni", "Ni", "Si", "Si", "Ni", "Ni", "Ni", "Ni", "Ni", "Ni"], "cartesian_positions_angstrom": [[4.358, 5.626, -12.488], [-2.412, 5.626, -12.488], [2.424, 2.509, -12.472], [2.424, 7.295, -12.472], [0.027, 8.022, -12.305], [0.027, 3.236, -12.305], [-4.802, 4.878, -12.259], [1.967, 4.878, -12.259], [4.508, 3.356, -12.284], [-2.261, 3.356, -12.284], [-0.166, 0.934, -12.218], [-0.166, 5.721, -12.218], [1.203, 1.817, -10.52], [1.203, 6.604, -10.52], [-1.41, 2.179, -10.517], [-1.41, 6.965, -10.517], [3.316, 5.893, -10.514], [-3.453, 5.893, -10.514], [-1.31, 4.565, -10.458], [5.459, 4.565, -10.458], [0.856, 8.778, -10.263], [0.856, 3.992, -10.263], [3.125, 3.599, -10.27], [-3.644, 3.599, -10.27], [3.372, 4.754, -8.491], [-3.397, 4.754, -8.491], [0.017, 9.542, -8.472], [0.017, 4.755, -8.472], [-1.67, 5.984, -8.424], [-1.67, 1.198, -8.424], [1.666, 1.21, -8.339], [1.666, 5.996, -8.339], [3.392, 3.582, -6.803], [-3.377, 3.583, -6.802], [-0.003, 8.368, -6.783], [-0.004, 3.582, -6.783], [-1.686, 7.195, -6.738], [-1.687, 2.408, -6.738], [1.691, 2.434, -6.721], [1.692, 7.22, -6.721], [-3.38, 4.786, -5.086], [1.698, 5.983, -5.068], [-0.001, 0.002, -5.084], [-1.692, 5.982, -5.07], [-0.0, 4.789, -5.084], [-1.692, 1.195, -5.069], [3.39, 4.784, -5.087], [-5.073, 5.984, -5.068], [-1.692, 7.18, -3.384], [-3.384, 3.59, -3.384], [1.692, 2.393, -3.384], [0.0, 8.376, -3.384], [1.692, 7.18, -3.384], [0.0, 3.59, -3.384], [-1.692, 2.393, -3.384], [3.384, 3.59, -3.384], [-6.769, 4.786, -1.692], [-1.692, 5.983, -1.692], [3.384, 4.786, -1.692], [-5.077, 5.983, -1.692], [-3.384, 4.786, -1.692], [1.692, 5.983, -1.692], [0.0, 4.786, -1.692], [-1.692, 1.197, -1.692], [1.692, 2.393, 0.0], [0.0, 8.376, 0.0], [-1.692, 2.393, 0.0], [3.384, 3.59, 0.0], [-1.692, 7.18, 0.0], [-3.384, 3.59, 0.0], [1.692, 7.18, 0.0], [0.0, 3.59, 0.0], [3.384, 4.786, 1.692], [-5.077, 5.983, 1.692], [0.0, 4.786, 1.692], [-1.692, 1.197, 1.692], [-6.769, 4.786, 1.692], [-1.692, 5.983, 1.692], [-3.384, 4.786, 1.692], [1.692, 5.983, 1.692], [-1.692, 2.393, 3.384], [3.384, 3.59, 3.384], [1.692, 7.18, 3.384], [0.0, 3.59, 3.384], [1.692, 2.393, 3.384], [0.0, 8.376, 3.384], [-1.692, 7.18, 3.384], [-3.384, 3.59, 3.384], [-0.003, 4.786, 5.084], [-1.695, 1.194, 5.069], [-3.382, 4.784, 5.087], [1.694, 5.982, 5.068], [3.386, 4.783, 5.087], [-5.075, 5.981, 5.068], [-0.004, 0.0, 5.084], [-1.694, 5.98, 5.069], [1.687, 2.431, 6.72], [1.686, 7.218, 6.721], [-1.69, 7.193, 6.736], [-1.69, 2.407, 6.736], [-0.007, 3.579, 6.784], [-0.008, 8.366, 6.783], [-3.381, 3.58, 6.802], [3.388, 3.58, 6.802], [1.657, 1.204, 8.339], [1.657, 5.99, 8.339], [-1.678, 1.194, 8.421], [-1.678, 5.981, 8.421], [0.008, 9.536, 8.473], [0.007, 4.75, 8.473], [3.364, 4.754, 8.49], [-3.406, 4.754, 8.489], [0.866, 8.78, 10.264], [0.865, 3.994, 10.264], [-3.635, 3.604, 10.27], [3.134, 3.604, 10.27], [5.471, 4.564, 10.456], [-1.298, 4.564, 10.456], [-3.446, 5.895, 10.516], [3.323, 5.895, 10.516], [-1.402, 2.178, 10.514], [-1.402, 6.964, 10.514], [1.21, 6.604, 10.518], [1.21, 1.817, 10.518], [-0.159, 0.937, 12.217], [-0.159, 5.723, 12.217], [-4.795, 4.88, 12.262], [1.974, 4.88, 12.261], [-2.253, 3.355, 12.282], [4.516, 3.355, 12.282], [0.034, 8.023, 12.306], [0.034, 3.236, 12.306], [4.365, 5.625, 12.487], [-2.404, 5.625, 12.487], [2.431, 2.51, 12.471], [2.431, 7.297, 12.471], [-3.576, 6.216, 14.311], [3.193, 6.216, 14.311], [3.478, 3.938, 14.253], [-3.291, 3.938, 14.253], [1.222, 3.779, 14.222], [1.222, 8.566, 14.222], [0.94, 1.478, 14.217], [0.94, 6.264, 14.217], [5.846, 4.617, 14.239], [-0.923, 4.617, 14.239], [-1.379, 7.027, 14.269], [-1.379, 2.24, 14.269], [2.414, 2.544, 16.152], [2.414, 7.33, 16.152], [-2.415, 5.6, 16.152], [4.354, 5.6, 16.152], [-0.172, 5.739, 16.152], [-0.172, 0.952, 16.152], [4.603, 3.319, 16.153], [-2.166, 3.319, 16.153], [-4.785, 4.928, 16.153], [1.984, 4.928, 16.153], [0.082, 8.038, 16.153], [0.082, 3.251, 16.153], [-3.577, 6.215, 17.992], [3.192, 6.215, 17.992], [3.475, 3.936, 18.051], [-3.294, 3.936, 18.051], [1.22, 3.778, 18.082], [1.22, 8.565, 18.082], [0.939, 1.476, 18.088], [0.939, 6.262, 18.088], [5.845, 4.616, 18.066], [-0.924, 4.616, 18.066], [-1.379, 7.026, 18.038], [-1.379, 2.24, 18.038]]}, "structure_relaxed_in_r2scan": {"lattice_angstrom": [[6.769, 4.786, 0.0], [-6.769, 4.786, 0.0], [-0.001, 0.02, 32.309]], "species": ["Ni", "Ni", "Ni", "Ni", "Ni", "Ni", "Ni", "Ni", "Si", "Si", "Si", "Si", "Ni", "Ni", "Ni", "Ni", "Si", "Si", "Ni", "Ni", "Si", "Si", "Ni", "Ni", "B", "B", "B", "B", "As", "As", "As", "As", "As", "As", "As", "As", "B", "B", "B", "B", "B", "As", "B", "As", "B", "As", "B", "As", "B", "As", "B", "As", "B", "As", "B", "As", "B", "As", "B", "As", "B", "As", "B", "As", "B", "As", "B", "As", "B", "As", "B", "As", "B", "As", "B", "As", "B", "As", "B", "As", "B", "As", "B", "As", "B", "As", "B", "As", "B", "As", "B", "As", "B", "As", "B", "As", "B", "B", "B", "B", "As", "As", "As", "As", "As", "As", "As", "As", "B", "B", "B", "B", "Si", "Si", "Ni", "Ni", "Ni", "Ni", "Si", "Si", "Ni", "Ni", "Ni", "Ni", "Si", "Si", "Ni", "Ni", "Si", "Si", "Ni", "Ni", "Ni", "Ni", "Ni", "Ni", "Si", "Si", "Ni", "Ni", "Si", "Si", "Ni", "Ni", "Ni", "Ni", "Ni", "Ni", "Ni", "Ni", "Ni", "Ni", "Si", "Si", "Si", "Si", "Ni", "Ni", "Ni", "Ni", "Si", "Si", "Ni", "Ni", "Si", "Si", "Ni", "Ni", "Ni", "Ni", "Ni", "Ni"], "cartesian_positions_angstrom": [[4.385, 5.618, -12.511], [-2.384, 5.618, -12.511], [2.476, 2.481, -12.485], [2.476, 7.267, -12.485], [0.051, 7.969, -12.318], [0.051, 3.182, -12.318], [-4.788, 4.844, -12.247], [1.982, 4.844, -12.247], [4.526, 3.386, -12.282], [-2.243, 3.386, -12.282], [-0.152, 0.894, -12.204], [-0.152, 5.68, -12.204], [1.226, 1.78, -10.532], [1.226, 6.566, -10.532], [-1.435, 2.174, -10.524], [-1.435, 6.96, -10.524], [3.335, 5.854, -10.554], [-3.434, 5.854, -10.554], [-1.29, 4.568, -10.462], [5.479, 4.567, -10.462], [0.85, 8.724, -10.269], [0.85, 3.938, -10.269], [3.117, 3.587, -10.202], [-3.652, 3.587, -10.202], [3.363, 4.774, -8.475], [-3.406, 4.774, -8.475], [0.009, 9.546, -8.484], [0.009, 4.76, -8.484], [-1.684, 5.988, -8.417], [-1.684, 1.201, -8.417], [1.658, 1.207, -8.329], [1.658, 5.993, -8.329], [3.384, 3.586, -6.784], [-3.386, 3.586, -6.784], [-0.012, 8.376, -6.769], [-0.012, 3.59, -6.768], [-1.691, 7.2, -6.738], [-1.692, 2.414, -6.738], [1.681, 2.435, -6.714], [1.681, 7.222, -6.714], [-3.384, 4.788, -5.083], [1.692, 5.982, -5.065], [-0.007, 0.008, -5.081], [-1.697, 5.981, -5.071], [-0.006, 4.795, -5.081], [-1.697, 1.195, -5.072], [3.385, 4.787, -5.083], [-5.079, 5.982, -5.065], [-1.692, 7.18, -3.384], [-3.384, 3.59, -3.384], [1.692, 2.393, -3.384], [0.0, 8.376, -3.384], [1.692, 7.18, -3.384], [0.0, 3.59, -3.384], [-1.692, 2.393, -3.384], [3.384, 3.59, -3.384], [-6.769, 4.786, -1.692], [-1.692, 5.983, -1.692], [3.384, 4.786, -1.692], [-5.077, 5.983, -1.692], [-3.384, 4.786, -1.692], [1.692, 5.983, -1.692], [0.0, 4.786, -1.692], [-1.692, 1.197, -1.692], [1.692, 2.393, 0.0], [0.0, 8.376, 0.0], [-1.692, 2.393, 0.0], [3.384, 3.59, 0.0], [-1.692, 7.18, 0.0], [-3.384, 3.59, 0.0], [1.692, 7.18, 0.0], [0.0, 3.59, 0.0], [3.384, 4.786, 1.692], [-5.077, 5.983, 1.692], [0.0, 4.786, 1.692], [-1.692, 1.197, 1.692], [-6.769, 4.786, 1.692], [-1.692, 5.983, 1.692], [-3.384, 4.786, 1.692], [1.692, 5.983, 1.692], [-1.692, 2.393, 3.384], [3.384, 3.59, 3.384], [1.692, 7.18, 3.384], [0.0, 3.59, 3.384], [1.692, 2.393, 3.384], [0.0, 8.376, 3.384], [-1.692, 7.18, 3.384], [-3.384, 3.59, 3.384], [-0.006, 4.796, 5.08], [-1.698, 1.196, 5.071], [-3.384, 4.79, 5.082], [1.691, 5.983, 5.064], [3.384, 4.789, 5.082], [-5.078, 5.983, 5.064], [-0.007, 0.01, 5.08], [-1.696, 5.982, 5.071], [1.682, 2.436, 6.713], [1.681, 7.223, 6.713], [-1.692, 7.202, 6.736], [-1.692, 2.415, 6.737], [-0.012, 3.59, 6.767], [-0.012, 8.377, 6.766], [-3.386, 3.588, 6.782], [3.384, 3.587, 6.783], [1.658, 1.209, 8.327], [1.658, 5.995, 8.327], [-1.683, 1.203, 8.416], [-1.683, 5.99, 8.416], [0.01, 9.548, 8.481], [0.01, 4.762, 8.481], [3.363, 4.776, 8.472], [-3.406, 4.776, 8.472], [0.851, 8.73, 10.266], [0.851, 3.944, 10.266], [-3.651, 3.595, 10.201], [3.118, 3.595, 10.201], [5.48, 4.574, 10.461], [-1.289, 4.574, 10.461], [-3.431, 5.862, 10.552], [3.338, 5.862, 10.552], [-1.432, 2.18, 10.522], [-1.432, 6.967, 10.522], [1.229, 6.573, 10.529], [1.229, 1.787, 10.529], [-0.15, 0.902, 12.2], [-0.15, 5.688, 12.2], [-4.786, 4.853, 12.245], [1.984, 4.853, 12.245], [-2.241, 3.395, 12.28], [4.528, 3.395, 12.28], [0.053, 7.977, 12.316], [0.053, 3.191, 12.316], [4.387, 5.629, 12.51], [-2.382, 5.629, 12.51], [2.477, 2.491, 12.481], [2.477, 7.277, 12.481], [-3.604, 6.169, 14.314], [3.166, 6.169, 14.314], [3.489, 3.928, 14.262], [-3.28, 3.928, 14.262], [1.243, 3.756, 14.217], [1.243, 8.543, 14.217], [0.924, 1.485, 14.205], [0.924, 6.271, 14.205], [5.886, 4.59, 14.25], [-0.884, 4.59, 14.25], [-1.413, 7.007, 14.281], [-1.413, 2.221, 14.281], [2.471, 2.559, 16.152], [2.471, 7.346, 16.152], [-2.424, 5.586, 16.154], [4.345, 5.586, 16.154], [-0.195, 5.762, 16.153], [-0.195, 0.976, 16.153], [4.653, 3.347, 16.153], [-2.116, 3.347, 16.153], [-4.829, 4.946, 16.152], [1.94, 4.946, 16.152], [0.12, 8.004, 16.154], [0.12, 3.218, 16.154], [-3.605, 6.174, 17.993], [3.164, 6.174, 17.993], [3.488, 3.933, 18.043], [-3.282, 3.933, 18.043], [1.242, 3.762, 18.09], [1.242, 8.548, 18.09], [0.923, 1.489, 18.1], [0.923, 6.276, 18.1], [5.884, 4.596, 18.058], [-0.885, 4.596, 18.058], [-1.414, 7.012, 18.027], [-1.414, 2.226, 18.027]]}}], "run_times": ["structure search with the learned potential PET-MAD (172 atoms): 1,627 s on 16 vCPUs (AMD EPYC).", "r²SCAN relaxation in our DFT code (172 atoms): 185 s on 16 vCPUs (Intel Xeon).", "r²SCAN single point in our DFT code (172 atoms): 1,381 s on 16 vCPUs (AMD EPYC)."]}